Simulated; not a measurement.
{"formula": "SrYPd2Al4", "space_group": "Amm2", "property": "electric field gradients and quadrupole couplings", "method": {"name": "r²SCAN", "program": "our DFT code", "known_error": "In our tests on 74 crystals, 83 quadrupole couplings of various elements lay typically 10% from the measured ones, and within 25% four times in five, though small ones can be far off."}, "notes": ["The gradients are for atoms at rest. Vzz is the tensor's principal value of largest size. A coupling is the size of eQVzz/h, for the isotope's tabulated quadrupole moment Q (Stone, IAEA, INDC(NDS)-0833, 2021). A site's number counts its element's sites in the structure's order."], "caution": "Some of these results are doubtful; see the notes after them.", "values": {"sites": {"Sr": {"Vzz_1e21_V_per_m2": -5.7, "asymmetry": 0.78, "isotope": "87Sr", "quadrupole_coupling_size_MHz": 42.1, "highest_NQR_line_MHz": 6.65}, "Y": {"Vzz_1e21_V_per_m2": -8.48, "asymmetry": 0.88}, "Pd1": {"Vzz_1e21_V_per_m2": 6.06, "asymmetry": 0.45, "isotope": "105Pd", "quadrupole_coupling_size_MHz": 96.7, "highest_NQR_line_MHz": 28.0}, "Pd2": {"Vzz_1e21_V_per_m2": -4.34, "asymmetry": 0.24, "isotope": "105Pd", "quadrupole_coupling_size_MHz": 69.3, "highest_NQR_line_MHz": 20.6}, "Al1": {"Vzz_1e21_V_per_m2": 2.24, "asymmetry": 0.32, "Vzz_axis": "at 64° to its shortest bond (to Pd)", "isotope": "27Al", "quadrupole_coupling_size_MHz": 7.93, "highest_NQR_line_MHz": 2.33}, "Al2": {"Vzz_1e21_V_per_m2": 2.43, "asymmetry": 0.06, "Vzz_axis": "along c", "isotope": "27Al", "quadrupole_coupling_size_MHz": 8.6, "highest_NQR_line_MHz": 2.58}}}, "structure": {"cell": {"a": 7.225, "b": 4.22, "c": 10.825}, "sites": [["Sr", "2a", 0, 0, 0], ["Y", "2b", 0.5, 0, 0.1128], ["Pd", "2a", 0, 0, 0.2737], ["Pd", "2b", 0.5, 0, 0.839], ["Al", "4c", 0.1984, 0, 0.7207], ["Al", "4c", 0.3129, 0, 0.3887]], "relaxed_in": "r²SCAN", "starting_structure": "a calculated one from the Open Quantum Materials Database"}, "ground_state": {"method": "r²SCAN", "program": "our DFT code", "energy_above_hull_meV_per_atom": 45, "magnetic_order": "none"}, "notes_on_the_results": {"notes": ["By Löwdin's projections, Al1's p orbital along the axis of Vzz holds 0.71 electrons, and the two across it 0.79 each on average; Al2's p orbital along the axis of Vzz holds 0.73 electrons, and the two across it 0.79 each on average. These counts move charge from anions to cations, so they compare only between sites with like neighbours, and to about 0.03 electron. In our tests an imbalance of under 0.2 electron followed the gradient poorly.", "The gradient at Pd1 and Pd2 is what is left of large parts that cancel. In our repeats of gradients over 0.3 × 10²¹ V/m² that passed our other checks, our DFT code's and VASP's sizes differed by over a quarter at 3 of 36 sites of Pd and 12 of 55 of Pt.", "At Sr, Y, Pd1 and Pd2, a coarser mesh of k-points may change the gradient by up to a quarter, or by 0.04 × 10²¹ V/m² where it is small.", "Where the asymmetry is near 1, Vzz's sign and axis say little."]}, "run_times": {"this_property": ["Our DFT code, r²SCAN single point with electric field gradients, 2 runs (8 atoms): 14 s (1,344 k-points) and 23 s (2,520 k-points) on 16 vCPUs (AMD EPYC).", "Our DFT code, r²SCAN single point (8 atoms, 540 k-points): 34 s on 4 vCPUs (AMD EPYC).", "Together these used 12 vCPU-minutes."]}}